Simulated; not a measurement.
{"formula": "TaCrCo", "space_group": "Amm2", "property": "orbital make-up of the electronic states", "method": {"name": "r²SCAN, with Löwdin's projections of the states", "program": "our DFT code", "known_error": "In our tests on 61 crystals, our DFT code and VASP agreed within 0.05 eV on a centre and 1 point on a share nine times in ten, but another choice of orbitals often changes a share by 10 to 60% of itself, and typically moves a centre by 0.1 eV, or by 0.3 for an early metal's d and 0.7 for a metal's p."}, "notes": ["Our DFT code projects the states on free atoms' orbitals, made orthogonal by Löwdin's method, and our own script averages over energy, so counts and shares are approximate.", "A shell's centre is the mean energy of the middle 80% of its filled states, over all its element's atoms, and its marks are the means around their 10% and 90% points. Its count includes its share of the bonds, so a formally empty shell has one too.", "Energies are from the Fermi level, and states are counted down to −12 eV, or −17 for Ta 5d and Cr 3d. A shell may have gaps between its marks, so its centre is a mean and needn't be a level. Weight in a distant band can pull a mark far out, and the centre too.", "Densities of states are of both spins, and are converged to about 5%, except beside narrow peaks and in dips. Those at the Fermi level are averaged over about 0.1 eV, so beside a steep edge they take in its tail.", "The rest of the states lies in shells that aren't named, such as most elements' outer s, or in no orbital, as between the atoms. Most metals' empty p shells aren't projected on, so their neighbours' counts and shares take in part of that weight.", "These states are calculated without spin–orbit coupling, which would split Ta 5d.", "The remaining notes are on the crystal's structure and ground state.", "r²SCAN puts the magnetic metals Cr, Fe and Co too low in energy beside many of their compounds, so one that has been made can seem unstable, most of all where that element is among its competing phases.", "r²SCAN can give a metal moments that are too large, or that the real one lacks, and can choose the wrong order."], "caution": "The crystal's structure or ground state is in some doubt; see the notes after the results.", "values": {"filled_shells": {"Ta 5d": {"electrons_per_atom": 4.0, "centre_eV": -2.52, "lower_mark_eV": -4.8, "upper_mark_eV": -0.6}, "Cr 3d": {"electrons_per_atom": 5.2, "centre_eV": -2.13, "lower_mark_eV": -4.3, "upper_mark_eV": -0.6}, "Co 3d": {"electrons_per_atom": 7.7, "centre_eV": -2.58, "lower_mark_eV": -4.3, "upper_mark_eV": -0.7}}, "states_at_the_fermi_level_per_eV_per_atom": 0.99, "mean_states_per_eV_per_atom_in_ranges_from_the_fermi_level": {"−1.5 to 0 eV": 1.02, "−0.3 to 0 eV": 0.89, "0 to 0.3 eV": 1.02, "0 to 1.5 eV": 1.02}, "shares_at_the_fermi_level_percent": {"Co 3d": 37, "Cr 3d": 29, "Ta 5d": 26, "the rest": 8}, "states_at_the_fermi_level_per_eV_per_atom_of_its_element": {"Ta 5d": 0.77, "Cr 3d": 0.87, "Co 3d": 1.1}}, "structure": {"cell": {"a": 7.962, "b": 4.804, "c": 8.283}, "sites": [["Ta", "4c", 0.1897, 0, 0], ["Ta", "4c", 0.3161, 0, 0.3332], ["Cr", "2a", 0, 0, 0.4951], ["Cr", "2b", 0.5, 0, 0.829], ["Cr", "4d", 0, 0.244, 0.2512], ["Co", "4c", 0.2505, 0, 0.6654], ["Co", "4e", 0.5, 0.2446, 0.0789]], "relaxed_in": "r²SCAN", "starting_structure": "a calculated one from the Materials Project"}, "ground_state": {"method": "r²SCAN", "program": "our DFT code", "energy_above_hull_meV_per_atom": 111, "magnetic_order": "ferromagnetic", "kind_of_order_is_decided_in_this_method": false}, "notes_on_the_results": {"notes": ["Within 1.5 eV of the Fermi level the density of states, per eV and atom and averaged over about 0.1 eV, is highest (1.30) at the lower end of that range. Within 1.5 eV of the Fermi level it is lowest (0.80) at +1.10 eV.", "The remaining notes are on the crystal's structure and ground state.", "The magnetic order is undecided, since the lowest states are too close to rank with confidence."]}, "run_times": {"this_property": ["Our DFT code, r²SCAN single point with density of states (12 atoms, 405 k-points, 2,304-point k-mesh for the density of states, spin-polarised): 3.3 min on 16 vCPUs (AMD EPYC)."]}}